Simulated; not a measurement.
{"formula": "PbNp(PO4)2", "space_group": "R-3", "property": "electric field gradients and quadrupole couplings", "method": {"name": "r²SCAN+U (U = 1 eV on Np)", "program": "dft", "known_error": "In our tests on 74 crystals, none a known magnet or with a U, 83 quadrupole couplings lay typically 10% from the measured ones, but small ones can be far off, and in four salts with nearly degenerate d orbitals Fe's Mössbauer splittings were mostly 1.6 to 3 times too large."}, "notes": ["The gradients are for atoms at rest. Vzz is the tensor's principal value of largest size. A coupling is the size of eQVzz/h, for the isotope's tabulated quadrupole moment Q (Stone, IAEA, INDC(NDS)-0833, 2021). A site's number counts its element's sites in the structure's order.", "Spin–orbit coupling is left out, which can move the gradients at and beside Pb and Np. In our tests it moved some heavy elements' by next to nothing, and Bi's in Bi₂Se₃ by over half.", "We haven't compared a gradient at Pb with measurement, so the known error doesn't cover it.", "The gradients are those of the magnetic state, whose order, uneven filling of the orbitals or slight distortion can give a site a gradient or an asymmetry that the structure's symmetry forbids. Where it makes a site's atoms differ, the largest is given. An NQR line leaves out the hyperfine field of that order, which would split it.", "The remaining notes are on the crystal's structure and ground state.", "The ground state's moments on neptunium are the spins alone, without the orbital moments that spin–orbit coupling brings. The real moments on neptunium, and their order, may be quite different, or they may vanish.", "r²SCAN+U can choose the wrong magnetic order, or give one to a crystal that really has none."], "caution": "The crystal's structure or ground state is in some doubt; see the notes after the results.", "structure": {"cell": {"a": 4.968, "c": 22.278}, "sites": [["Pb", "3a", 0, 0, 0], ["Np", "3b", 0, 0, 0.5], ["P", "6c", 0, 0, 0.2528], ["O", "6c", 0, 0, 0.3206], ["O", "18f", -0.0082, 0.2879, 0.2282]], "relaxed_in": "r²SCAN+U (U = 1 eV on Np)", "starting_structure": "a calculated one from the Alexandria database"}, "values": {"sites": {"Pb": {"Vzz_1e21_V_per_m2": 7.87, "asymmetry": 0.0}, "Np": {"Vzz_1e21_V_per_m2": null}, "P": {"Vzz_1e21_V_per_m2": -2.81, "asymmetry": 0.0}, "O1": {"Vzz_1e21_V_per_m2": 6.51, "asymmetry": 0.0, "Vzz_axis": "along c (towards a neighbouring P)", "isotope": "17O", "quadrupole_coupling_size_MHz": 4.03, "highest_NQR_line_MHz": 1.21}, "O2": {"Vzz_1e21_V_per_m2": 7.9, "asymmetry": 0.35, "Vzz_axis": "towards a neighbouring P", "isotope": "17O", "quadrupole_coupling_size_MHz": 4.89, "highest_NQR_line_MHz": 1.43}}}, "ground_state": {"method": "r²SCAN+U", "program": "dft", "energy_above_hull_meV_per_atom": 18, "magnetic_order": "ferromagnetic", "kind_of_order_is_decided_in_this_method": false}, "notes_on_the_results": {"notes": ["In 10²¹ V/m², Vzz comes out as −23.7 (asymmetry 0.00) at Np. That isn't given as a value, since the f shell may be partly filled, and this calculation can't be relied on for which of its orbitals are filled.", "By Löwdin's projections, O1's p orbital along the axis of Vzz holds 1.58 electrons, and the two across it 1.73 each on average; O2's p orbital along the axis of Vzz holds 1.54 electrons, and the two across it 1.74 each on average. These counts move charge from anions to cations, so they compare only between sites with like neighbours, and to about 0.03 electron. In our tests such counts followed large changes of a gradient, but not always those of about 10%.", "The remaining notes are on the crystal's structure and ground state.", "The magnetic order is undecided, since the lowest states are too close to rank with confidence.", "The gap depends on the order: in r²SCAN+U and on the same k-points, another state, with opposed spins and no net moment, has a gap that is 0.07 eV wider.", "The electrons with a U may settle in several states, and this is the lowest that a search found in this cell."]}, "run_times": {"this_property": ["r²SCAN+U single point with electric field gradients (12 atoms, 256 k-points, spin-polarised): 19 s on 16 vCPUs (Intel Xeon).", "r²SCAN+U single point (12 atoms, 256 k-points, spin-polarised): 23 s on 16 vCPUs (Intel Xeon).", "Together these used 11 vCPU-minutes."]}}